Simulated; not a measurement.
{"formula": "ZrNbC2", "space_group": "R-3m", "property": "surface energy and work function", "of": {"face": "(0 0 0 1)", "termination": "half a plane of Zr, with C at 1.39 Å beneath it as cut"}, "method": {"name": "r²SCAN on a slab", "program": "dft", "known_error": "In our r²SCAN tests, work functions were 0.2 eV too low on average and up to 0.7 (37 faces of 16 crystals), and five elements' mean surface energies within 21% of measurement; compounds' are untested."}, "notes": ["The surface stress is rough: in our test on one face of a metal, it went from 0.8 to 1.9 N/m with the mesh and the thickness.", "The cut leaves half of one plane on each side, and a face that ends in a whole plane can have very different values.", "The cut breaks 33.0 Zr–C (2.33 Å), 33.0 Zr–Nb (3.25 Å) and 22.0 Zr–Zr (3.24 Å) bonds per nm², for the two new faces together.", "The slab is bare and stoichiometric. A learned potential (PET-OMat) chose its cut and starting positions, from which r²SCAN relaxed it. A reconstruction may have been missed, and no other thickness was tried."], "structure": {"cell": {"a": 3.24, "c": 15.938}, "sites": [["Zr", "3a", 0, 0, 0], ["Nb", "3b", 0, 0, 0.5], ["C", "6c", 0, 0, 0.2461]], "relaxed_in": "r²SCAN", "starting_structure": "a calculated one from the Materials Project", "slab": {"atoms": 24, "thickness_A": 15.9, "surface_cell": {"a": 3.24, "b": 5.61, "gamma": 90.0}}}, "values": {"surface_energy_J_per_m2": 3.7, "work_function_eV": 3.17, "tensile_surface_stress_averaged_over_directions_N_per_m": 1.7, "outer_atoms_move_out_from_slab_middle_A": {"Zr": -0.25}}, "ground_state": {"method": "r²SCAN", "program": "dft", "energy_above_hull_meV_per_atom": 0, "magnetic_order": "none"}, "run_times": {"this_property": ["The learned potential PET-OMat, first guess at the structure, which DFT may not use (4 atoms): 9 s on 4 vCPUs (Intel Xeon).", "The learned potential PET-OMat, screening and relaxations of candidate slabs, 3 runs (at most 112 atoms): from 21 s (1 face) to 81 s (13 faces) on 16 vCPUs (AMD EPYC), summing to 2.1 min.", "r²SCAN relaxation in a fixed cell (28 atoms, 72 k-points, cell with vacuum, 6 steps): 51 s on 4 vCPUs (AMD EPYC 9R45).", "r²SCAN single point, 2 runs: 39 s (4 atoms, 4,437 k-points) and 71 s (28 atoms, 153 k-points, cell with vacuum) on 4 vCPUs (Intel Xeon 6975P-C).", "r²SCAN relaxation in a fixed cell, 3 runs (cell with vacuum): from 32 s (24 atoms, 84 k-points, 7 steps) to 1.9 min (48 atoms, 42 k-points, 6 steps) on 16 vCPUs, summing to 3.1 min.", "r²SCAN single point, 5 runs: from 20 s (8 atoms, 2,210 k-points) to 2.3 min (48 atoms, 90 k-points, cell with vacuum) on 16 vCPUs, summing to 5.7 min.", "r²SCAN single point (4 atoms, 4,080 k-points): 53 s on 4 vCPUs (Intel Xeon).", "Together these used 3.2 vCPU-hours.", "These runs were for 4 cuts of its faces together."]}}